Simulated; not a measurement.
{"formula": "La3RhGa3Si2", "space_group": "P-62m", "property": "optical response and colour of a metal", "method": {"name": "r²SCAN", "program": "dft", "known_error": "In our tests on 21 metals, its reflectance near 633 nm missed the measured one by 4 percentage points in the median, but by 19 to 28 in copper, TiN and AuAl₂, and in an earlier test by 38 in VN."}, "notes": ["The spectrum is that of independent particles, without local fields or spin–orbit coupling. The free electrons' damping isn't calculated, but taken as 0.1 eV. The transitions between bands are smeared by 0.1 eV, and their lifetimes, which would smooth peaks and dips, are left out.", "A reflectance is a flat surface's at normal incidence, and the colour is that of its mirror reflection in daylight. They and ε are means over polarisations. The film is free-standing and has that mean ε, and the sunlight is AM1.5G. The sphere is far smaller than the wavelength, and a value for a range is a mean over photon energy. The dip is the lowest clear local minimum from 390 to 750 nm, and its place is only rough.", "r²SCAN misplaces the f levels of La, so the transitions from or to them are unreliable.", "The lowest plasmon is taken as the first energy at which ε₁ rises through zero with an ε₂ under 2, or under 5 if that zero is sharp. The strongest peak of energy loss can lie far higher. Over 8 eV ε₁ often grazes zero, so the plasmon can be many eV wide, and another zero could have counted. Its energy hasn't been tested against measurement."], "values": {"unscreened_plasma_energy_of_free_electrons_eV": 2.61, "least_unscreened_plasma_energy_over_polarisations_eV": 2.27, "polarisation_of_plasmon_and_onset": "along c", "lowest_plasmon_eV": 13.81, "interband_onset_eV": null, "reflectance_percent": {"450 nm": 52, "550 nm": 55, "633 nm": 54, "650 nm": 53}, "permittivity_at_633_nm": {"ε1": 13, "ε2": 30}, "dip_in_reflectance": {"wavelength_nm": 460, "reflectance_percent": 51}, "interband_ε2": {"0.5 eV": 11, "0.75 eV": 19, "1 eV": 21, "1.25 eV": 26, "1.5 eV": 28, "2 eV": 31, "3 eV": 21, "5 eV": 7.2}, "colour_CIELAB": {"L*": 79, "a*": 1, "b*": 2, "C*": 2}, "sunlight_absorbed_by_an_opaque_piece_percent": 46, "daylight_through_a_10_nm_film_percent": 17, "width_of_hyperbolic_range_eV": 0.0, "absorption_of_a_small_sphere_in_water_um2_per_um3": {"400 to 700 nm": 11, "700 to 1350 nm": 3.5}, "mean_interband_ε2_from_800_to_2500_nm": 22}, "structure": {"cell": {"a": 7.213, "c": 4.385}, "sites": [["La", "3f", 0.4078, 0, 0], ["Rh", "1a", 0, 0, 0], ["Ga", "3g", 0.7746, 0, 0.5], ["Si", "2d", "1/3", "2/3", 0.5]], "relaxed_in": "r²SCAN", "starting_structure": "a calculated one from the Alexandria database"}, "ground_state": {"method": "r²SCAN", "program": "dft", "energy_above_hull_meV_per_atom": 158, "magnetic_order": "none"}, "notes_on_the_results": {"notes": ["The free electrons' plasma energy is 2.61 eV (2.3 across c and 3.2 along c). The plasmon is given for light polarised along c, where the crystal conducts best. That polarisation's ε₁ first rises through zero at 0.48 eV, but with an ε₂ of 19 that is too damped to count as a plasmon. The lowest zero that is sharp, or has little loss, is the plasmon at 13.81 eV.", "Up to 8 eV, the mean ε₂ of the transitions between bands has local peaks of 29 at 1.4 eV and 32 at 2.0 eV. For light polarised along c, the ε₂ of the transitions between bands is already over 1 at 0.3 eV, the lowest energy that is looked at, so no onset is given. A clear window, in which it stays under 1 just above the plasmon, is looked for only where the plasmon lies under 5 eV.", "At 633 nm, by axis, ε is 17 + 38i across c and 6.7 + 14i along c. Depending on the polarisation, it reflects 60% across c and 42% along c, a contrast of 18 points.", "The absorption of a small sphere of it in water has no strong, clear peak between 0.5 and 5 eV, but rises to 65 μm² per μm³ by 5 eV. The sphere's plasmon needs ε₁ near −3.5 and a small ε₂.", "From 5.08 eV to 5.47 eV, ε₁ is negative for one polarisation and positive for another, and that is the widest of several such stretches. But to count as hyperbolic it has to be larger in size than ε₂ in both, and no such range is 0.05 eV wide. Within that stretch it comes nearest at 5.32 eV, where ε is −4.6 + 5.9i across c and 1.7 + 7.5i along c."]}, "run_times": {"this_property": ["r²SCAN single point with independent-particle optics (9 atoms, 360 k-points, 148 bands, k·p interpolation between the k-points): 2.2 min on 4 vCPUs (Intel Xeon)."]}}